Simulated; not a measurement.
{"formula": "Rb6AgCl5", "space_group": "C2/m", "property": "effective masses", "method": {"name": "r²SCAN+rVV10 without spin–orbit coupling or phonons, as the bare bands' conductivity masses, averaged over each edge's carriers at 300 K", "program": "The DFT code and BoltzTraP2 26.3.1", "known_error": "We have no test on bands as narrow as its holes', whose masses depend strongly on the functional, and whose real carriers often hop as small polarons, while in our tests the electrons' masses of 12 semiconductors were 8% off HSE06's."}, "notes": ["A carrier's mass is the harmonic mean over directions.", "The distance to the next band is the least at one k-point, among the states within 0.1 eV of the edge.", "Coordinates of k are in the reciprocal axes of the conventional cell.", "The remaining notes are on the crystal's structure and ground state.", "r²SCAN+rVV10 puts Cu's and Ag's filled d levels too high, so such a compound's gap is typically 1 to 2 eV too narrow, and can close."], "structure": {"cell": {"a": 8.132, "b": 14.079, "c": 8.125, "beta": 109.52}, "sites": [["Rb", "4i", 0.2607, 0, 0.7433], ["Rb", "8j", 0.2409, 0.3266, 0.7435], ["Ag", "2a", 0, 0, 0], ["Cl", "2d", 0, 0.5, 0.5], ["Cl", "4g", 0, 0.3329, 0], ["Cl", "4h", 0, 0.1631, 0.5]], "relaxed_in": "r²SCAN+rVV10", "starting_structure": "a calculated one from the Alexandria database"}, "values": {"electron_mass_mₑ": 1.2, "electron_masses_by_direction_mₑ": {"at 11° from [101]": 0.94, "at 11° from [10−1]": 1.3, "along b": 1.3}, "electron_density_of_states_mass_mₑ": 1.2, "effective_density_of_conduction_states_at_300_K_per_cm3": 3.5e+19, "conduction_bottom_at": "zone-boundary point k = (0, 0, 0.5)", "distance_to_the_next_conduction_band_eV": 0.31, "hole_mass_mₑ": 9.5, "hole_masses_by_direction_mₑ": {"at 15° from [10−1]": 8.5, "along b": 9.3, "at 15° from [101]": 11}, "hole_density_of_states_mass_mₑ": 11, "effective_density_of_valence_states_at_300_K_per_cm3": 9.1e+20, "valence_top_at": "near k = (0.39, 0.98, −0.19)", "distance_to_the_next_valence_band_eV": 2.52}, "ground_state": {"method": "r²SCAN+rVV10", "program": "dft", "energy_above_hull_meV_per_atom": 65, "magnetic_order": "none"}, "run_times": {"this_property": ["r²SCAN+rVV10 single point with band energies, 5 runs (12 atoms, 3×3×3 k-mesh): from 5 s (bands at 39 k-points) to 35 s (bands at 320 k-points) on 16 vCPUs, summing to 1.9 min.", "r²SCAN+rVV10 single point with band energies (12 atoms, 3×3×3 k-mesh, bands at 1 k-point): 13 s on 4 vCPUs (Intel Xeon).", "BoltzTraP2, band interpolation and Boltzmann transport (12 atoms, 4 bands, 498 irreducible k-points): 3 s on 4 vCPUs (AMD EPYC).", "Together these used 32 vCPU-minutes."]}}